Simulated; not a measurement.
{"formula": "FeScF5", "space_group": "P2_1/c", "property": "band gap", "method": {"name": "HSE06, without phonons or spin–orbit coupling", "program": "dft", "known_error": "In our tests on 44 magnetic insulators of 3d metals, HSE06 missed the measured gap, mostly an edge of absorption, by 0.7 eV on average, and was usually too wide."}, "notes": ["Excitations within a partly filled d shell can absorb light far below this gap.", "Coordinates of k are in the reciprocal axes of the conventional cell.", "The remaining notes are on the crystal's structure and ground state.", "r²SCAN+U can choose the wrong magnetic order, or give one to a crystal that really has none."], "caution": "The crystal's structure or ground state is in some doubt; see the notes after the results.", "structure": {"cell": {"a": 5.384, "b": 10.018, "c": 7.849, "beta": 108.1}, "sites": [["Fe", "4e", 0.0072, 0.0018, 0.2865], ["Sc", "4e", 0.4154, 0.2411, 0.1258], ["F", "4e", 0.1313, 0.1098, 0.1065], ["F", "4e", 0.153, 0.1069, 0.5296], ["F", "4e", 0.2843, 0.6303, 0.8361], ["F", "4e", 0.3268, 0.5951, 0.2847], ["F", "4e", 0.3841, 0.2059, 0.8675]], "relaxed_in": "r²SCAN+U (U = 2.5 eV on Fe)", "starting_structure": "a calculated one from the Alexandria database"}, "values": {"band_gap_eV": 4.34, "gap_type": "direct", "valence_top_at": "zone-boundary point k = (0.5, 0, −0.5)", "conduction_bottom_at": "zone-boundary point k = (0.5, 0, −0.5)", "least_direct_gap_eV": 4.34, "sizes_of_the_largest_moments_within_atomic_spheres_μB": {"Fe": 3.4}}, "ground_state": {"method": "r²SCAN+U", "program": "dft", "energy_above_hull_meV_per_atom": 54, "band_gap_eV": 3.53, "magnetic_order": "antiferromagnetic", "kind_of_order_is_decided_in_this_method": false}, "notes_on_the_results": {"notes": ["The valence bands are as high at the zone-boundary point k = (0, 0.5, 0.5), to within 0.01 eV.", "The remaining notes are on the crystal's structure and ground state.", "The magnetic order is undecided, since the lowest states are too close to rank with confidence."]}, "run_times": {"this_property": ["HSE06 single point with band energies (28 atoms, 12 k-points, bands at 7 k-points, spin-polarised): 70 s on 16 vCPUs (AMD EPYC)."]}}